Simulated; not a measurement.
{"formula": "AgInGeSe4", "space_group": "I-4", "property": "Raman spectrum", "method": {"name": "harmonic modes at Γ, from force constants by displacements in r²SCAN+rVV10, and Born charges and Raman tensors by perturbation theory in r²SCAN, with Placzek's formula for a powder's areas at 532 nm and 300 K, off resonance", "program": "The DFT code, with our own scripts for the modes, their symmetries and their areas", "known_error": "In our tests on 40 insulators, half of 110 measured Raman lines were met within 1.4%, and nine in ten within 7%; the line of largest area was the one that is measured strongest in 8 of 10 crystals (whose spectra we took from memory), and no efficiency was set against a measured one."}, "notes": ["Strongest means of largest area. Widths aren't calculated, and a narrow line may stand taller.", "Only a few kinds of bond are examined in naming a mode's motion, so it may also stretch others.", "Stability away from Γ wasn't calculated.", "The remaining notes are on the crystal's structure and ground state.", "r²SCAN+rVV10 puts Cu's and Ag's filled d levels too high, so such a compound's gap is typically 0.6 to 1.1 eV too narrow, and can close."], "caution": "Some of these results are doubtful; see the notes after them.", "values": {"lines_allowed_by_symmetry": 13, "strongest_line_cm-1": 170, "strongest_line_percent_of_area": 54, "strongest_line_efficiency_1e-9_per_cm_per_sr": 5800, "total_efficiency_1e-9_per_cm_per_sr": 11000, "lines": [{"frequency_cm-1": 43, "symmetry": "E", "area_percent_of_strongest": null, "kinetic_energy_and_motion": "Se 47%, Ag 43%"}, {"frequency_cm-1": 60, "symmetry": "B", "area_percent_of_strongest": 1, "kinetic_energy_and_motion": "Ag 51%, In 28%, Se 19%"}, {"frequency_cm-1": 83, "symmetry": "E", "area_percent_of_strongest": 14, "kinetic_energy_and_motion": "Se 39%, In 35%, Ge 16%"}, {"frequency_cm-1": 123, "symmetry": "B", "area_percent_of_strongest": 2, "kinetic_energy_and_motion": "Se 71%, Ge 26%"}, {"frequency_cm-1": 124, "symmetry": "A", "area_percent_of_strongest": 20, "kinetic_energy_and_motion": "Se 100%"}, {"frequency_cm-1": 145, "symmetry": "B", "area_percent_of_strongest": 7, "kinetic_energy_and_motion": "Se 41%, Ag 28%, In 24%"}, {"frequency_cm-1": 146, "symmetry": "E", "area_percent_of_strongest": 16, "kinetic_energy_and_motion": "Se 62%, Ag 29%"}, {"frequency_cm-1": 170, "symmetry": "A", "area_percent_of_strongest": 100, "kinetic_energy_and_motion": "Se 100%"}, {"frequency_cm-1": 206, "symmetry": "A", "area_percent_of_strongest": 16, "kinetic_energy_and_motion": "Se 100%"}, {"frequency_cm-1": 208, "symmetry": "E", "area_percent_of_strongest": 3, "kinetic_energy_and_motion": "Se 63%, In 35%"}, {"frequency_cm-1": 221, "symmetry": "B", "area_percent_of_strongest": 4, "kinetic_energy_and_motion": "Se 72%, In 27%"}, {"frequency_cm-1": 239, "symmetry": "B", "area_percent_of_strongest": "<1", "kinetic_energy_and_motion": "Ge 54%, Se 45%; stretches Ge–Se"}, {"frequency_cm-1": 279, "symmetry": "E", "area_percent_of_strongest": "<1", "kinetic_energy_and_motion": "Ge 62%, Se 37%; stretches Ge–Se"}], "optical_modes_by_where_symmetry_allows_them": {"Raman": "3A", "Raman and infrared": "5B + 5E"}, "mean_electronic_permittivity": 7.09}, "structure": {"cell": {"a": 6.02, "c": 10.547}, "sites": [["Ag", "2a", 0, 0, 0], ["In", "2b", 0, 0, 0.5], ["Ge", "2c", 0, 0.5, 0.25], ["Se", "8g", 0.2435, 0.2524, 0.356]], "relaxed_in": "r²SCAN+rVV10", "starting_structure": "a calculated one from the Alexandria database"}, "ground_state": {"method": "r²SCAN+rVV10", "program": "dft", "energy_above_hull_meV_per_atom": 19, "magnetic_order": "none"}, "notes_on_the_results": {"notes": ["Its lines under 50 cm⁻¹ aren't counted among the strongest, in the shares or in the efficiencies. They lie close to the laser's own line, and their areas go nearly as the inverse square of an unsure frequency. As calculated, and in percent of the strongest line above 50 cm⁻¹, the area is 57 at 43 cm⁻¹.", "In the vibration at 170 cm⁻¹, with the largest move of an atom taken as 0.1 Å, the first-order changes of length include +0.03 Å for Ge–Se (2.37 Å long), +0.08 Å for In–Se (2.60 Å long) and −0.08 Å for Ag–Se (2.63 Å long).", "With a least direct gap of only 1.45 eV in r²SCAN+rVV10, the Raman strengths are rough, and in our test a gap of 1.2 eV gave ZnO the wrong strongest line. They grow fast as a gap narrows, so any error in the gap shows in them, and a laser of 2.33 eV that is near the real gap, or above it, gives other strengths, by resonance.", "Polar modes are given at their transverse frequencies, with only the Raman area that is scattered within about 15 cm⁻¹ of those. Their longitudinal and oblique waves scatter at other frequencies, up to 291 cm⁻¹, and are left out of the lines, the total and the shares.", "The remaining notes are on the crystal's structure and ground state.", "The crystal lies 19 meV per atom above another structure of this formula, one from the Materials Project in space group I-4 too but with its atoms arranged differently."]}, "run_times": {"this_property": ["r²SCAN+rVV10 finite-difference Γ-point phonons with their ground state (7 atoms, 5×5×5 k-mesh): 45 s on 16 vCPUs (AMD EPYC).", "r²SCAN DFPT permittivity and Born charges with their ground state (7 atoms, 5×5×5 k-mesh, further k-points of its own for the field's response): 23 s on 16 vCPUs (AMD EPYC).", "r²SCAN DFPT Raman tensors and χ⁽²⁾ with their ground state (7 atoms, 4×4×4 k-mesh, 6×6×6 k-mesh for the density and further k-points of its own for the field's response): 10 min on 16 vCPUs (Intel Xeon).", "Together these used 3.1 vCPU-hours."]}}